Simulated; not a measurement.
{"material": "amorphous SiO₂/largely crystalline HfO₂ with an oxide layer of 50% Ag and 50% Ba", "family": "dipole layers between amorphous silica and largely crystalline hafnia", "design": {"dopant": "Ag", "codopant": "Ba", "share": 50}, "added_cations_1e14_per_cm2": {"Ag": 3.63, "Ba": 3.63}, "method": "Learned potentials made this structure. NEP89 quenched the two films, and PET-MAD relaxed them, and then, with every mass set to 25 u, melted the middle of the stack at 5000 K, held it at 3200 K for 4.5 ps, cooled it to 1400 K in 9 ps and then to 100 K, and relaxed it. r²SCAN at 500 eV (PAW, Γ point, dipole correction) then relaxed it for up to 12 steps, towards 0.12 eV/Å. Atoms tagged 0 stayed where the potentials put them, and those tagged 2 moved as one body. The undoped stacks' and crystalline oxides' values were calculated beforehand in the DFT code, with the same PAW files. A threshold shift is the vacuum step of a blank, which is the same stack with a layer of HfO₂, less this stack's.", "check_against_measurements": "This method missed its check: for six elements, differences between mean shifts were 0.32 V off, where 0.25 was allowed and predicting no change gives 0.44. That supports a large change's direction, and not its size. The other quantities are unchecked. No measured shift was compared for Ag. No measured shift was compared for Ba.", "limits": "There is no silicon channel, gate metal or fixed charge, and the layer was put at the interface by hand. The potentials have no explicit long-range electrostatics. PET-MAD's energies favour large dipoles more than r²SCAN's do, so it probably exaggerates differences between layers. The slab's free faces can set its gap. The melt's height is fixed by an assumed volume for each oxide, which the added thickness mostly repeats.", "note": "This is one small glass. Its step scatters from glass to glass by 0.6 to 1.2 V, depending on the layer, so only the mean of many is a prediction. A state's shares are as the DFT code divides it among the atoms, and another division would give other shares.", "zero_of_the_shifts": "The blank only adds HfO₂ to HfO₂, which should shift nothing, yet its vacuum step lies 0.26 ± 0.05 V from that of the stack with no layer, for an unknown cause. So the zero of these shifts is unsure by about that much, and those from the blank were mostly more negative than the measured ones.", "threshold_shift_of_all_cells_V": {"mean": -1.157, "standard_error": 0.089, "cells": 121, "mean_from_the_stack_with_no_layer": -0.899}, "r2SCAN": {"vacuum_step_hafnia_less_silica_eV": 0.214, "slab_gap_eV": 2.254, "highest_filled_state_shares": {"O": 0.44, "Si": 0.01, "Hf": 0.02, "Ba": 0.02, "Ag": 0.51}, "lowest_empty_state_shares": {"O": 0.49, "Si": 0.04, "Hf": 0.06, "Ba": 0.13, "Ag": 0.28}, "threshold_shift_V": -1.854, "largest_force_left_eV_per_angstrom": 0.087, "dopants": {"Ag": {"effective_coordination_number": 2.49, "oxygen_bond_angstrom": 2.142, "share_of_its_oxygens_on_Si": 0.22, "share_of_its_oxygens_on_Hf": 0.67}, "Ba": {"effective_coordination_number": 3.72, "oxygen_bond_angstrom": 2.601, "share_of_its_oxygens_on_Si": 0.4, "share_of_its_oxygens_on_Hf": 0.53}}, "Si_O_Si_bridges": 46, "oxygens_on_one_Si": 4, "O_O_bonds": 0}, "HSE06_on_that_structure": {"vacuum_step_hafnia_less_silica_eV": 0.19, "slab_gap_eV": 3.271}, "structure_from_the_learned_potentials": {"cell_angstrom": [10.5, 10.5, 29.0], "elements": "O O Si O Si O Si O O O O Si O Si O O Si O O O O O O Si O O O O Si O O O Si Si Si O O Si O O Si O Si O O Si Si O O Si O Si Si O Si Si O O O O O O O O O O O Si O O Si Si O O Hf Hf O O O Hf Hf O O O O Hf Hf O Hf O Hf Hf O O O O O O O Hf Hf O O O O O O O O O Hf Hf O O O Hf Hf O O Hf O Hf O O O O Hf O Hf Hf O Hf Hf O O O O O Hf O Hf O O O Ba O O O O Ag O Ag Ba Ag Ba Ba Ag O", "tags": "00001100111011010101000000110000100001011011001110101111010001100100101011122122111212212221211121221111211112211212122221222111222112221212122111111111111111", "positions_angstrom": [[2.664, 7.051, 7.475], [5.564, 3.476, 7.946], [6.219, 0.589, 6.976], [2.446, 10.055, 8.886], [4.28, 4.198, 11.803], [6.646, 9.94, 10.012], [6.163, 3.412, 6.446], [1.375, 8.033, 5.442], [8.422, 9.185, 11.697], [7.468, 7.179, 10.27], [9.842, 6.282, 11.765], [8.824, 4.387, 7.264], [4.419, 5.787, 12.05], [6.934, 2.901, 12.1], [7.292, 1.156, 8.088], [1.406, 5.378, 10.573], [5.41, 6.345, 5.952], [4.117, 7.133, 9.828], [6.736, 7.254, 5.643], [0.232, 9.988, 10.279], [0.376, 8.959, 7.694], [8.032, 5.595, 7.944], [9.531, 3.603, 8.504], [0.558, 3.048, 8.526], [3.46, 4.846, 8.525], [6.916, 9.828, 6.242], [5.458, 3.497, 12.671], [6.605, 2.08, 10.691], [0.179, 8.973, 6.095], [4.008, 6.889, 5.258], [3.392, 2.081, 8.547], [5.607, 4.732, 5.629], [1.341, 3.928, 11.286], [7.649, 8.38, 6.434], [3.836, 6.4, 8.402], [9.908, 4.815, 6.123], [5.872, 1.86, 5.979], [9.544, 10.403, 11.347], [5.21, 6.528, 7.551], [1.311, 7.838, 10.057], [9.278, 4.897, 12.499], [7.77, 8.082, 8.044], [4.32, 7.34, 11.458], [9.833, 6.646, 9.219], [9.162, 8.438, 5.796], [3.307, 0.58, 7.924], [8.264, 6.841, 8.91], [10.257, 0.408, 12.676], [0.073, 3.832, 12.296], [0.934, 4.253, 6.018], [2.727, 3.691, 12.14], [4.21, 3.451, 8.81], [7.301, 0.937, 9.742], [7.452, 2.0, 13.315], [1.067, 9.187, 9.147], [7.066, 8.635, 10.911], [0.987, 2.714, 5.396], [4.553, 3.608, 10.354], [1.383, 4.032, 7.547], [1.86, 5.415, 5.385], [4.829, 0.07, 7.672], [1.145, 2.887, 10.044], [8.79, 0.955, 10.361], [2.594, 0.757, 6.469], [7.766, 3.491, 6.464], [7.98, 4.164, 11.781], [0.278, 0.039, 5.589], [2.464, 6.873, 5.855], [5.764, 8.172, 11.781], [0.528, 1.597, 7.778], [0.341, 6.592, 10.469], [1.073, 1.298, 6.248], [10.244, 5.286, 18.097], [4.854, 3.486, 20.12], [8.808, 5.204, 19.581], [2.474, 8.734, 23.321], [1.004, 8.736, 21.927], [2.141, 1.557, 18.044], [8.975, 8.745, 21.72], [2.476, 1.732, 23.32], [8.694, 8.706, 19.529], [10.131, 0.009, 20.072], [10.135, 6.971, 20.075], [1.329, 10.485, 23.742], [10.134, 3.454, 19.973], [2.475, 5.23, 23.318], [10.392, 3.483, 22.205], [4.882, 5.086, 18.071], [7.729, 5.235, 23.305], [3.773, 6.982, 23.691], [5.138, 6.984, 22.215], [3.509, 1.714, 19.594], [3.772, 10.483, 23.696], [7.648, 10.473, 19.645], [2.337, 7.041, 19.936], [5.889, 6.83, 16.192], [8.975, 1.734, 21.723], [4.893, 1.82, 18.118], [1.007, 5.232, 21.922], [5.136, 10.484, 22.218], [3.499, 5.284, 19.569], [6.255, 0.007, 16.176], [4.898, 8.766, 18.099], [10.15, 1.672, 18.018], [3.721, 8.738, 21.735], [1.204, 3.414, 16.136], [7.637, 6.932, 19.704], [7.405, 1.898, 18.01], [4.867, 0.008, 20.021], [6.25, 8.735, 21.922], [5.139, 3.483, 22.215], [0.924, 3.425, 18.109], [7.605, 3.508, 19.986], [6.253, 1.732, 21.928], [10.181, 8.728, 18.113], [10.394, 6.984, 22.204], [3.572, 8.766, 19.623], [9.026, 6.987, 23.673], [6.582, 10.482, 23.74], [7.728, 8.735, 23.307], [8.978, 5.236, 21.72], [6.147, 7.015, 18.198], [1.328, 3.484, 23.742], [9.024, 10.487, 23.683], [3.725, 1.731, 21.734], [2.338, 10.436, 19.953], [0.926, 10.467, 18.528], [2.28, 5.592, 17.841], [7.73, 1.733, 23.311], [10.39, 10.487, 22.208], [3.773, 3.479, 23.691], [6.183, 0.057, 18.136], [8.772, 1.756, 19.562], [6.253, 5.235, 21.921], [6.583, 3.487, 23.736], [1.331, 6.981, 23.736], [4.88, 6.966, 19.977], [9.023, 3.486, 23.676], [0.941, 7.025, 18.504], [3.724, 5.23, 21.734], [6.189, 3.455, 18.569], [1.006, 1.735, 21.926], [6.584, 6.986, 23.734], [7.424, 8.647, 17.859], [7.249, 8.609, 15.147], [7.436, 5.073, 17.944], [3.517, 0.449, 14.526], [2.176, 8.77, 17.957], [3.207, 8.139, 12.225], [2.493, 1.964, 15.431], [9.05, 4.992, 14.063], [3.345, 9.734, 16.27], [9.684, 2.262, 14.605], [5.586, 1.272, 14.423], [2.451, 10.437, 12.309], [3.78, 5.47, 15.767], [8.13, 5.186, 15.941], [2.387, 3.549, 19.554]]}, "structure_after_r2SCAN": {"cell_angstrom": [10.5, 10.5, 29.0], "elements": "O O Si O Si O Si O O O O Si O Si O O Si O O O O O O Si O O O O Si O O O Si Si Si O O Si O O Si O Si O O Si Si O O Si O Si Si O Si Si O O O O O O O O O O O Si O O Si Si O O Hf Hf O O O Hf Hf O O O O Hf Hf O Hf O Hf Hf O O O O O O O Hf Hf O O O O O O O O O Hf Hf O O O Hf Hf O O Hf O Hf O O O O Hf O Hf Hf O Hf Hf O O O O O Hf O Hf O O O Ba O O O O Ag O Ag Ba Ag Ba Ba Ag O", "tags": "00001100111011010101000000110000100001011011001110101111010001100100101011122122111212212221211121221111211112211212122221222111222112221212122111111111111111", "positions_angstrom": [[2.664, 7.051, 7.475], [5.564, 3.476, 7.946], [6.219, 0.589, 6.976], [2.446, 10.055, 8.886], [4.344, 4.221, 11.771], [6.641, 9.947, 9.986], [6.163, 3.412, 6.446], [1.375, 8.033, 5.442], [8.384, 9.176, 11.694], [7.496, 7.177, 10.259], [9.92, 6.292, 11.648], [8.824, 4.387, 7.264], [4.462, 5.807, 12.018], [7.02, 2.964, 11.963], [7.292, 1.156, 8.088], [1.464, 5.36, 10.448], [5.41, 6.345, 5.952], [4.128, 7.145, 9.806], [6.736, 7.254, 5.643], [0.169, 9.925, 10.244], [0.376, 8.959, 7.694], [8.032, 5.595, 7.944], [9.531, 3.603, 8.504], [0.558, 3.048, 8.526], [3.46, 4.846, 8.525], [6.916, 9.828, 6.242], [5.584, 3.596, 12.598], [6.604, 2.125, 10.586], [0.179, 8.973, 6.095], [4.008, 6.889, 5.258], [3.392, 2.081, 8.547], [5.607, 4.732, 5.629], [1.414, 3.936, 11.222], [7.649, 8.38, 6.434], [3.836, 6.4, 8.402], [9.908, 4.815, 6.123], [5.872, 1.86, 5.979], [9.526, 10.377, 11.354], [5.21, 6.528, 7.551], [1.377, 7.832, 9.998], [9.346, 4.873, 12.321], [7.77, 8.082, 8.044], [4.315, 7.353, 11.437], [9.876, 6.678, 9.13], [9.162, 8.438, 5.796], [3.307, 0.58, 7.924], [8.291, 6.843, 8.902], [10.266, 0.313, 12.679], [0.116, 3.813, 12.154], [0.934, 4.253, 6.018], [2.786, 3.745, 12.101], [4.21, 3.451, 8.81], [7.311, 0.941, 9.731], [7.617, 2.046, 13.103], [1.066, 9.186, 9.137], [7.052, 8.634, 10.876], [0.987, 2.714, 5.396], [4.571, 3.598, 10.336], [1.383, 4.032, 7.547], [1.86, 5.415, 5.385], [4.829, 0.07, 7.672], [1.217, 2.865, 10.0], [8.788, 0.942, 10.37], [2.594, 0.757, 6.469], [7.766, 3.491, 6.464], [8.038, 4.218, 11.558], [0.278, 0.039, 5.589], [2.464, 6.873, 5.855], [5.755, 8.173, 11.738], [0.528, 1.597, 7.778], [0.408, 6.581, 10.371], [1.073, 1.298, 6.248], [10.447, 5.288, 17.551], [5.145, 3.444, 19.558], [9.059, 5.203, 19.055], [2.77, 8.713, 22.752], [1.3, 8.716, 21.359], [2.421, 1.57, 17.515], [9.271, 8.724, 21.151], [2.772, 1.711, 22.752], [8.997, 8.696, 18.976], [10.425, -0.01, 19.499], [10.422, 6.976, 19.513], [1.625, 10.464, 23.173], [10.433, 3.437, 19.395], [2.771, 5.209, 22.75], [10.688, 3.462, 21.636], [5.098, 5.037, 17.507], [8.025, 5.215, 22.736], [4.069, 6.962, 23.122], [5.434, 6.964, 21.646], [3.812, 1.676, 19.03], [4.068, 10.462, 23.127], [7.949, 10.484, 19.034], [2.625, 7.006, 19.351], [6.156, 6.819, 15.682], [9.271, 1.714, 21.154], [5.204, 1.76, 17.545], [1.303, 5.212, 21.353], [5.432, 10.463, 21.649], [3.766, 5.242, 19.026], [6.855, -0.004, 15.62], [5.168, 8.792, 17.5], [10.428, 1.635, 17.429], [4.017, 8.717, 21.166], [1.336, 3.409, 15.622], [7.919, 6.945, 19.214], [7.738, 1.954, 17.392], [5.162, -0.028, 19.464], [6.546, 8.715, 21.353], [5.435, 3.463, 21.646], [1.227, 3.491, 17.61], [7.894, 3.467, 19.434], [6.549, 1.712, 21.36], [10.454, 8.712, 17.526], [10.69, 6.964, 21.635], [3.861, 8.751, 19.059], [9.322, 6.967, 23.104], [6.878, 10.462, 23.171], [8.024, 8.715, 22.738], [9.274, 5.216, 21.151], [6.424, 7.015, 17.7], [1.624, 3.464, 23.173], [9.32, 10.466, 23.114], [4.021, 1.71, 21.166], [2.629, 10.405, 19.375], [1.218, 10.455, 17.963], [2.468, 5.452, 17.328], [8.026, 1.712, 22.742], [10.686, 10.466, 21.639], [4.069, 3.459, 23.122], [6.514, 0.035, 17.542], [9.071, 1.754, 18.985], [6.549, 5.215, 21.352], [6.879, 3.467, 23.167], [1.627, 6.961, 23.167], [5.16, 6.96, 19.405], [9.319, 3.465, 23.107], [1.201, 6.997, 17.951], [4.02, 5.21, 21.166], [6.457, 3.43, 18.026], [1.302, 1.715, 21.357], [6.88, 6.966, 23.166], [7.711, 8.588, 17.338], [7.724, 8.499, 14.663], [7.602, 5.122, 17.54], [3.716, 0.439, 14.086], [2.446, 8.713, 17.414], [3.177, 8.098, 12.204], [2.65, 1.977, 14.943], [9.134, 5.024, 13.859], [3.597, 9.695, 15.776], [9.572, 2.176, 14.806], [5.751, 1.113, 13.964], [2.406, 10.447, 12.147], [4.035, 5.491, 15.246], [7.97, 5.17, 15.497], [2.686, 3.512, 19.061]]}, "run_times": ["melt and quench of 2 cells with the learned potential PET-MAD, 64 runs (158 atoms): 1,926 to 5,491 s each on 4 vCPUs (AMD EPYC, Intel Xeon).", "r²SCAN relaxation, 122 runs (158 atoms): 113 to 1,238 s each on 16 vCPUs (AMD EPYC, Intel Xeon).", "HSE06 single point, 3 runs (158 atoms): 436 to 869 s each on 16 vCPUs (AMD EPYC, Intel Xeon)."]}